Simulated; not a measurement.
{"formula": "Na2CeHfTe4", "space_group": "P2/m", "property": "band gap", "method": {"name": "HSE06, without phonons or spin–orbit coupling", "program": "dft", "known_error": "In our tests HSE06 left no gap in two magnets that are measured to have one of about 1 eV or more."}, "notes": ["The calculation keeps the crystal's symmetry, so it could miss a gap that needs orbitals or charges to order, or atoms to pair.", "The remaining notes are on the crystal's structure and ground state.", "r²SCAN leaves the 4f electron of trivalent Ce at the Fermi level, which can make an insulator a metal. A partly filled 4f shell has several states in r²SCAN, and a calculation can end in one that is up to 0.1 eV per atom above the lowest.", "r²SCAN+rVV10 can give a metal moments that are too large, or that the real one lacks, and can choose the wrong order."], "caution": "Some of these results are doubtful; see the notes after them.", "structure": {"cell": {"a": 7.55, "b": 4.284, "c": 7.884, "beta": 107.92}, "sites": [["Na", "1a", 0, 0, 0], ["Na", "1e", 0.5, 0.5, 0], ["Ce", "1f", 0, 0.5, 0.5], ["Hf", "1g", 0.5, 0, 0.5], ["Te", "2m", 0.2692, 0, 0.7408], ["Te", "2n", 0.278, 0.5, 0.2724]], "relaxed_in": "r²SCAN+rVV10", "starting_structure": "a calculated one from the Alexandria database"}, "values": {"band_gap_eV": 0.0}, "ground_state": {"method": "r²SCAN+rVV10", "program": "dft", "energy_above_hull_meV_per_atom": 62, "band_gap_eV": 0.0, "band_gap_with_spin_orbit_eV": 0.0, "magnetic_order": "antiferromagnetic", "kind_of_order_is_decided_in_this_method": false}, "notes_on_the_results": {"notes": ["HSE06's state is the lower of two that were found with the d or f orbitals filled differently, by 18 meV per atom.", "The remaining notes are on the crystal's structure and ground state.", "The magnetic order is undecided, since the lowest states are too close to rank with confidence."]}, "run_times": {"this_property": ["HSE06 single point with band energies, 2 runs (16 atoms, 40 k-points, bands at 11 k-points, spin-polarised): 11 to 61 min each on 32 vCPUs.", "PBEsol+U single point, 2 runs (16 atoms, 6 k-points, spin-polarised): 8 s to 1.7 min each on 4 vCPUs (AMD EPYC).", "PBEsol+U search for the lowest filling of the orbitals (16 atoms, 6 k-points, spin-polarised, light settings): 34 s on 4 vCPUs (AMD EPYC).", "Together these used 39 vCPU-hours."]}}